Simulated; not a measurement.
{"formula": "Ca2V2O7", "space_group": "C2/m", "property": "point defect", "of": {"defect": "Dy on Ca's site"}, "method": {"name": "HSE06 supercell at one k-point, with the atoms held where r²SCAN left them after a search in PBEsol, and corrected for its size, with the 4f electrons of Dy held in the core, as many as Dy³⁺ has", "program": "VASP 6.6.1, with our DFT code for the band gap and the permittivities, and pydefect 0.10.1 for the correction", "known_error": "This sort of defect wasn't checked systematically, but donors' levels deeper than 0.1 eV were 0.3 eV from measured ones on average, and anion vacancies' 0.5 eV; any level at which the 4f shell of Dy gains or loses an electron is missing, and so is any charge that needs one."}, "notes": ["Charges from +1 to −1 were calculated, in a supercell of 66 atoms whose images lie 9.9 Å apart. There, at one mean-value k-point, away from Γ, VASP relaxed ten defect structures with PBEsol, and then, with r²SCAN, the best at each charge that the defect held. A relaxation stops, often at its first step in the second functional, once it is predicted to gain under 4 meV more in the first or 8 meV in the second, and that gain is counted. One that runs out of steps may have up to 50 meV left. The size correction (after Kumagai and Oba) uses a static permittivity of 8.1 to 10.2 by axis.", "Only the nearest neighbours are listed, so longer bonds may be left out.", "In such a compound of V, HSE06's gap may be too wide as well as too narrow, and the levels' depths err with it.", "The remaining notes are on the crystal's structure and ground state.", "In our tests on thirteen oxides of pentavalent V, the gap in r²SCAN was from 13% narrower than the measured one to 30% wider, and more often wider."], "caution": "Some of these results are doubtful; see the notes after them.", "values": {"host_band_gap_eV": 4.78, "stable_charges": [1, 0], "further_charges_may_be_stable": true, "transition_levels": [{"charges": "+1/0", "above_valence_band_eV": 3.76, "below_conduction_band_eV": 1.02}]}, "structure": {"cell": {"a": 7.221, "b": 9.262, "c": 4.951, "beta": 102.31}, "sites": [["Ca", "4g", 0, 0.3054, 0], ["V", "4i", 0.225, 0, 0.4105], ["O", "2c", 0, 0, 0.5], ["O", "4i", 0.3864, 0, 0.7123], ["O", "8j", 0.2408, 0.1503, 0.2227]], "relaxed_in": "r²SCAN", "starting_structure": "a calculated one from the Alexandria database"}, "ground_state": {"method": "r²SCAN", "program": "our DFT code", "energy_above_hull_meV_per_atom": 0, "magnetic_order": "none"}, "notes_on_the_results": {"notes": ["VASP then ran HSE06 on two of the defect's structures and on the perfect cell, with the atoms held. Those are the states that were stable in r²SCAN or might become so, and the hybrid hasn't tested any other charge. The valence-band top is the perfect cell's highest level, moved by r²SCAN's step from its k-point to the true top, and the gap of 4.8 eV is HSE06's by our DFT code.", "As the Fermi level rises through the gap, the defect's charge goes from +1 to 0. (+1/0) lies 3.76 eV above the valence-band top and 1.02 eV below the conduction-band bottom. No negative state was found to be stable in the gap (but no starting structure put a second electron into the first one's distortion).", "Counting from the valence-band top, the study from r²SCAN's energies, in the same gap, has (+1/0) at 3.72 eV. That study's energy at a charge of 0 isn't plain r²SCAN's, whose self-interaction tends to spread a carrier. The trapped electron's energy is taken from its orbital, as calculated in the same structure without that carrier.", "At a charge of +1, it has 6 O at 2.26 to 2.30 Å, where Ca had 6 O at 2.34 to 2.40 Å. At a charge of 0, with one unpaired electron and 83% of the atoms' spin on one V, it has 6 O at 2.19 to 2.36 Å, where Ca had 6 O at 2.34 to 2.40 Å.", "At a charge of 0, HSE06 leaves a force of 0.9 eV/Å, net of any in the perfect cell, on an atom, so that state might gain up to some tenths of an eV by relaxing. With self-interaction taken out, the study in r²SCAN traps an electron 1.06 eV from the conduction-band bottom, at a charge of 0. Methods can differ by half an eV or more on such a carrier, even on one structure.", "The 4f electrons of Dy are held in the core, so any band edge, level or trapping that they would bring is left out. At a charge of −1 the extra electrons spread widely from each of the search's usual starting structures that settled in PBEsol, whose conduction band lies too low. So four distorted starting structures were relaxed again at a k-point where that band lies 0.09 eV higher. None gave a settled structure with those electrons localised in the gap. A DX centre isn't ruled out."]}, "run_times": {"this_property": ["Our DFT code, r²SCAN single point (11 atoms, 60 k-points): 8 s on 4 vCPUs (AMD EPYC).", "Our DFT code, HSE06 single point with band energies (11 atoms, 36 k-points, bands at 4 k-points): 43 s on 16 vCPUs (AMD EPYC).", "Our DFT code, r²SCAN single point with band energies (11 atoms, 135 k-points, bands at 4 k-points): 10 s on 4 vCPUs (AMD EPYC).", "Our DFT code, r²SCAN DFPT Γ-point phonons, permittivity and Born charges with their ground state (11 atoms, 60 k-points, further k-points of its own for the field's response): 19 s on 16 vCPUs (AMD EPYC).", "pydefect, finite-size charge corrections, 17 runs: 2 to 4 s each on 4 vCPUs (Intel Xeon), summing to 41 s.", "Its runs, timed or not, include those on the perfect crystal, and the semilocal search for the defect's structures."]}}